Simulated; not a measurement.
{"material": "amorphous Zn₅₂Ga₂₉W₁₉ oxide", "family": "amorphous oxide semiconductors", "design": {"base": "Zn", "second": "W", "second_percent": 19, "third": "Ga", "third_percent": 29, "fourth": null, "fourth_percent": 0}, "nominal_atomic_percent": {"Ga": 11.49, "O": 60.4, "W": 7.52, "Zn": 20.59}, "method": "One cell of this glass, which learned potentials quenched from the melt and DFT then relaxed. One cell's values scatter about the glass's. Springs kept the hot anions from pairing. So fast a quench leaves more disorder than a real glass has, and the composition may really crystallise or unmix. VASP then calculated the cells in r²SCAN+rVV10 at one k-point, without spin. A cell counts as relaxed if no force is over 0.15 eV/Å. A learned potential proposes how the ions follow a strain or a field, and directions in which it slides are pinned. That can leave one cell's modulus a fifth too high. The moduli are Voigt's averages, an upper bound. Neighbours are counted within 1.32 times the cation's usual distance to its three nearest anions, and their means are over the cations. The mean bond length averages each kind of bond's median. The formation energy is from the elements' crystals and molecules, whose runs had their own cutoff and k-meshes, with no correction. The electrons' responses are plain r²SCAN's. ε∞ is from our DFT code, by perturbation theory on a 3×3×3 mesh, with the cells as VASP had relaxed them. The ions' part of κ is VASP's, with Born charges from a finite field at one k-point. The spectrum is VASP's, of independent electrons on a 3×3×3 mesh, with the empty bands raised by HSE06's shift. Tauc's line is fitted where α is 30,000 to 200,000 per cm, and no gap is given where it ends well below the cells' lowest transitions. The index is at 633 nm, from our DFT code's ε∞, with that spectrum's dispersion.", "check_against_measurements": {"summary": "Against measurements on dense films and bulk glasses of oxides and oxynitrides, this method's mean error, and its root-mean-square error in a change, were: density 1% low and 5% (45 cases); Young's modulus 18% low and 21% (29 cases); index 1% high and 3% (34 cases); dielectric constant κ 3% low and 37% (76 cases); Tauc gap 13% low and 23% (31 cases, and 1 with no value). Over amorphous materials of all sorts, they were 1% high and 2% for 50 bond lengths, and 1% high and 13% for 53 coordination numbers. No formation energy or thermal conductivity was compared. Those cases had ε∞ from VASP's finite field at one k-point, so the index and κ with our DFT code's ε∞ haven't been compared with measurements.", "properties": {"density": {"bar": "met", "least_change_taken_as_resolved": "12%"}, "Young's modulus": {"bar": "missed, with an error in a change of 21% (23% among films), against a bar of 11% and 64% for predicting no change", "least_change_taken_as_resolved": "26%"}, "refractive index": {"bar": "missed, with an error in a change of 4.1% among films, against a bar of 3.5% and 19% for predicting no change", "least_change_taken_as_resolved": "7%"}, "dielectric constant κ": {"bar": "missed, with an error in a change of 37% (45% among films), against a bar of 15% and 90% for predicting no change", "least_change_taken_as_resolved": "57%"}, "mean bond length": {"bar": "missed, with an error in a change of 2.7% among films, against a bar of 2% and 22% for predicting no change", "least_change_taken_as_resolved": "4%"}, "mean coordination number": {"bar": "missed, with an error in a change of 13% (15% among films), against a bar of 10% and 69% for predicting no change", "least_change_taken_as_resolved": "17%"}}}, "atoms_in_the_cell": {"Ga": 12, "O": 63, "W": 8, "Zn": 21}, "density_g_per_cm3": 5.939, "youngs_modulus_gpa": 84.081, "mean_coordination": 4.561, "mean_bond_length_angstrom": 1.938, "formation_energy_ev_per_atom": -1.905, "static_dielectric_constant": 13.166, "refractive_index": 2.019, "bulk_modulus_gpa": 63.543, "shear_modulus_gpa": 32.858, "electronic_dielectric_constant": 3.906, "hse06_gap_between_levels_at_gamma_ev": 3.725, "failures": [], "structure_from_the_learned_potential": {"cubic_cell_side_angstrom": 11.043, "positions_angstrom": {"Ga": [[3.531, 2.902, 2.892], [2.742, 9.316, 10.764], [10.27, 7.167, 3.886], [0.325, 5.69, 10.581], [5.365, 2.645, 5.556], [5.06, 7.33, 10.245], [1.596, 6.595, 5.729], [4.887, 9.03, 1.968], [3.706, 1.454, 10.359], [8.426, 11.034, 10.833], [1.704, 0.07, 1.809], [2.385, 7.26, 8.786]], "O": [[1.234, 6.895, 3.895], [6.324, 6.645, 6.624], [10.867, 0.152, 1.614], [7.687, 10.65, 4.189], [1.815, 9.078, 9.173], [7.289, 3.827, 0.632], [6.027, 4.141, 6.393], [7.809, 7.411, 0.897], [3.74, 2.822, 4.77], [1.232, 5.884, 1.119], [10.644, 6.872, 5.785], [8.719, 4.568, 5.62], [8.622, 2.269, 2.964], [10.186, 5.61, 2.907], [1.282, 4.968, 6.527], [6.649, 2.203, 4.368], [3.652, 3.28, 10.531], [5.179, 2.793, 2.068], [1.549, 10.178, 3.609], [10.654, 9.418, 6.45], [2.126, 7.757, 7.006], [9.192, 9.33, 10.659], [4.833, 10.648, 2.842], [6.758, 7.902, 9.463], [0.176, 3.341, 1.652], [5.202, 9.593, 6.022], [2.74, 4.527, 2.483], [10.196, 3.263, 7.514], [0.843, 3.908, 4.233], [1.32, 1.858, 6.177], [5.282, 1.144, 6.61], [4.857, 9.131, 0.098], [5.209, 5.962, 0.525], [10.112, 0.752, 4.535], [1.518, 5.66, 9.219], [1.389, 2.459, 9.027], [8.231, 1.548, 6.34], [1.55, 9.143, 1.172], [9.927, 8.644, 2.744], [3.608, 0.743, 8.616], [2.698, 0.157, 0.204], [7.741, 3.236, 8.854], [7.549, 10.84, 1.374], [2.667, 10.635, 6.329], [3.738, 7.696, 2.421], [9.064, 1.851, 10.925], [3.773, 4.137, 7.566], [6.386, 8.388, 2.895], [8.536, 7.635, 4.947], [4.398, 6.596, 8.456], [10.465, 0.492, 8.088], [9.194, 7.438, 8.162], [7.979, 9.434, 6.876], [6.685, 5.279, 3.418], [3.173, 7.408, 10.529], [10.209, 4.239, 10.401], [2.33, 1.507, 2.865], [5.412, 1.059, 10.857], [8.179, 5.651, 9.995], [3.738, 6.02, 5.616], [10.294, 7.16, 10.651], [4.92, 9.59, 8.44], [7.519, 0.028, 9.271]], "W": [[4.786, 5.547, 6.934], [9.342, 8.214, 6.565], [0.738, 4.687, 2.621], [8.526, 3.567, 10.392], [8.431, 7.395, 10.269], [0.332, 1.974, 7.699], [8.355, 1.211, 4.516], [4.262, 10.825, 7.192]], "Zn": [[10.648, 10.314, 3.431], [6.257, 8.456, 7.377], [10.027, 1.832, 1.711], [5.877, 9.8, 4.297], [2.6, 4.06, 9.122], [3.226, 6.203, 1.277], [8.496, 0.145, 7.692], [2.32, 3.657, 5.707], [8.05, 9.166, 2.253], [2.041, 0.705, 4.666], [2.092, 8.399, 3.028], [10.747, 8.936, 0.721], [5.8, 0.842, 1.685], [5.205, 3.934, 0.419], [7.438, 5.881, 5.051], [6.986, 3.517, 2.852], [6.373, 6.53, 2.094], [8.009, 3.497, 6.964], [10.528, 4.722, 5.945], [5.829, 10.458, 9.968], [1.326, 9.523, 7.359]]}}, "structure_relaxed_by_dft": {"cubic_cell_side_angstrom": 10.944, "positions_angstrom": {"Ga": [[3.499, 2.863, 2.885], [2.719, 9.263, 10.633], [10.129, 7.059, 3.811], [0.324, 5.657, 10.522], [5.339, 2.512, 5.501], [5.022, 7.282, 10.135], [1.614, 6.504, 5.666], [4.838, 8.991, 2.008], [3.634, 1.515, 10.238], [8.319, 0.048, 10.661], [1.69, 0.05, 1.792], [2.32, 7.234, 8.679]], "O": [[1.198, 6.763, 3.836], [6.318, 6.513, 6.585], [10.745, 0.091, 1.549], [7.734, 10.528, 4.113], [1.687, 9.034, 9.088], [7.243, 3.818, 0.672], [5.983, 4.031, 6.319], [7.708, 7.401, 0.867], [3.676, 2.648, 4.766], [1.267, 5.828, 1.132], [10.532, 6.774, 5.746], [8.664, 4.436, 5.5], [8.602, 2.271, 2.885], [10.061, 5.501, 2.823], [1.281, 4.912, 6.531], [6.622, 2.126, 4.282], [3.586, 3.34, 10.457], [5.14, 2.792, 2.066], [1.551, 10.076, 3.601], [10.551, 9.37, 6.266], [2.122, 7.733, 6.898], [9.098, 9.286, 10.459], [4.8, 10.604, 2.897], [6.697, 7.866, 9.326], [0.271, 3.266, 1.625], [5.128, 9.413, 6.006], [2.745, 4.523, 2.563], [10.065, 3.247, 7.577], [0.814, 3.837, 4.252], [1.265, 1.847, 6.231], [5.358, 1.027, 6.575], [4.834, 9.064, 0.138], [5.167, 5.923, 0.515], [10.138, 0.812, 4.483], [1.46, 5.642, 9.11], [1.366, 2.41, 9.093], [8.21, 1.54, 6.263], [1.574, 9.051, 1.168], [9.846, 8.562, 2.687], [3.553, 0.809, 8.492], [2.659, 0.186, 0.169], [7.543, 3.256, 8.778], [7.463, 10.769, 1.315], [2.626, 10.557, 6.24], [3.736, 7.61, 2.454], [8.988, 1.86, 10.736], [3.723, 4.017, 7.459], [6.352, 8.338, 2.917], [8.448, 7.542, 4.846], [4.376, 6.463, 8.377], [10.348, 0.425, 8.101], [9.171, 7.429, 8.115], [7.87, 9.311, 6.744], [6.583, 5.231, 3.393], [3.141, 7.377, 10.394], [10.139, 4.205, 10.363], [2.254, 1.515, 2.815], [5.345, 1.126, 10.762], [8.132, 5.615, 9.888], [3.709, 5.934, 5.533], [10.219, 7.143, 10.609], [4.723, 9.451, 8.433], [7.364, 0.055, 9.118]], "W": [[4.764, 5.442, 6.855], [9.277, 8.13, 6.469], [0.756, 4.621, 2.631], [8.422, 3.616, 10.271], [8.38, 7.394, 10.158], [0.296, 1.938, 7.76], [8.365, 1.222, 4.438], [4.205, 10.692, 7.139]], "Zn": [[10.563, 10.201, 3.433], [6.194, 8.336, 7.349], [9.965, 1.815, 1.58], [5.899, 9.72, 4.333], [2.548, 4.067, 9.016], [3.226, 6.148, 1.279], [8.384, 0.106, 7.568], [2.335, 3.584, 5.746], [7.984, 9.142, 2.255], [2.003, 0.749, 4.637], [2.064, 8.294, 3.015], [10.652, 8.948, 0.697], [5.753, 0.873, 1.692], [5.176, 3.91, 0.415], [7.395, 5.799, 4.994], [6.982, 3.505, 2.803], [6.286, 6.51, 2.098], [7.924, 3.457, 6.914], [10.45, 4.621, 5.916], [5.721, 10.396, 9.9], [1.266, 9.487, 7.268]]}}, "run_times": ["r²SCAN response to a field in our DFT code, 4 runs (99 to 104 atoms): 30 to 37 s each on one H100."]}